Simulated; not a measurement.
{"formula": "Tl2BeGeS4", "space_group": "I-4", "property": "Bader charges", "method": {"name": "r²SCAN, with Bader's analysis of the density", "program": "our DFT code", "known_error": "In our tests on over 100 crystals, our DFT code's and VASP's mean charges of an element differed by 0.01 e in the median, and by about 0.3 e at most, in perchlorates, where our DFT code's match a calculation with all the electrons."}, "notes": ["A Bader charge is not an oxidation state: in a salt it's usually smaller, and in an alloy it also counts how the atoms share the space.", "Our own script averages the atoms' charges, and gives any maximum of the density on a bond between two like atoms of a non-metal or metalloid to those atoms.", "The values leave out spin–orbit coupling.", "The remaining notes are on the crystal's structure and ground state.", "The gap in r²SCAN is typically 20 to 30% too narrow, by our tests.", "With spin–orbit coupling a gap in r²SCAN is usually too narrow, so it needn't be nearer the real one than the gap without."], "structure": {"cell": {"a": 6.789, "c": 8.125}, "sites": [["Tl", "2a", 0, 0, 0], ["Tl", "2c", 0, 0.5, 0.25], ["Be", "2b", 0, 0, 0.5], ["Ge", "2d", 0, 0.5, 0.75], ["S", "8g", 0.1359, 0.2481, 0.6133]], "relaxed_in": "r²SCAN", "starting_structure": "a calculated one from the Alexandria database"}, "values": {"mean_charges_e": {"Tl": 0.64, "Be": 1.68, "Ge": 1.39, "S": -1.09}, "mean_basin_volumes_Å3": {"Tl": 29.1, "Be": 2.1, "Ge": 13.2, "S": 28.4}}, "ground_state": {"method": "r²SCAN", "program": "our DFT code", "energy_above_hull_meV_per_atom": 72, "magnetic_order": "none"}, "run_times": {"this_property": ["Our DFT code, r²SCAN single point with Bader charges (8 atoms, 192 k-points): 12 s on 4 vCPUs (Intel Xeon)."]}}